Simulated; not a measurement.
{"formula": "Ca2PdZn3Ge4", "space_group": "P-4m2", "property": "relaxed structure and formation energy", "method": {"name": "r²SCAN", "program": "dft", "known_error": "On alloys and other crystals with few anions or none in our tests, it missed measured formation enthalpies by 0.05 eV per atom and volumes by 1.5% on average. Its competing phases and elements may have used any of our builds. Put on one zero, their energies agreed within 0.13 meV per atom in nine of ten, but about one magnetic run in fifty ended in another state."}, "notes": ["A learned potential took the relaxation's first steps, and DFT finished it. No distortion of lower symmetry was looked for, except any that an order of spins or orbitals brings, so the crystal may be unstable against one.", "The hull is built from a list of measured and predicted phases of these elements, in the same method. Most of those were relaxed by a learned potential and then loosely by DFT, which in a few left the potential's cell as it was.", "In our tests the cohesive energies of 22 transition metals missed by 0.4 eV per atom on average, and a compound carries its elements' errors in proportion.", "The states at the Fermi level are averaged over about 0.1 eV.", "A label such as Zn1 counts that element's sites, in the structure's order.", "Our list of phases has no other structure of this formula, so none was compared."], "values": {"formation_energy_eV_per_atom": -0.439, "energy_above_hull_meV_per_atom": 55, "cohesive_energy_eV_per_atom": 3.26, "band_gap_eV": 0.0, "states_at_fermi_level_per_eV_per_atom": 0.34, "unenhanced_sommerfeld_coefficient_mJ_per_K2_per_mol_of_atoms": 0.81, "density_g_per_cm3": 5.89, "volume_Å3_per_atom": 18.98, "magnetic_order": "none", "dimensions_of_bonding": 3, "is_polar": false, "nearest_neighbours_Å": {"Zn–Ge": 2.43, "Pd–Ge": 2.54, "Ca–Ge": 3.2}, "neighbours": {"Ca": "8 Ge (4 at 3.20 and 4 at 3.47 Å), 6 Zn (4 at 3.25 and 2 at 3.33 Å) and 2 Pd at 3.33 Å [1 more Ge at 4.00 Å]", "Pd": "4 Ge at 2.54 Å, 4 Zn at 2.98 Å and 4 Ca at 3.33 Å", "Zn1": "4 Ge at 2.54 Å, 4 Pd at 2.98 Å and 4 Ca at 3.33 Å", "Zn2": "5 Ge (1 at 2.43 and 4 at 2.57 Å) and 4 Ca at 3.25 Å", "Ge1 and Ge2": "4 Zn at 2.57 Å, 4 Ge at 2.98 Å and 4 Ca at 3.47 Å [distorted cuboctahedron]", "Ge3": "3 Zn (1 at 2.43 and 2 at 2.54 Å), 2 Pd at 2.54 Å and 4 Ca at 3.20 Å"}, "lowest_mixture_of_other_formulas": [{"formula": "CaZnGe", "space_group": "P6_3/mmc", "share_of_atoms": 0.36, "formation_energy_eV_per_atom": -0.624, "structure_is_from": "the Materials Project"}, {"formula": "PdZn3", "space_group": "I4/mmm", "share_of_atoms": 0.24, "formation_energy_eV_per_atom": -0.376, "structure_is_from": "the Materials Project"}, {"formula": "Ca2PdGe3", "space_group": "P6/mmm", "share_of_atoms": 0.24, "formation_energy_eV_per_atom": -0.746}, {"formula": "Ge", "share_of_atoms": 0.16}], "energy_above_that_mixture_meV_per_atom": 55}, "structure": {"cell": {"a": 4.221, "c": 10.653}, "sites": [["Ca", "2g", 0, 0.5, 0.2417], ["Pd", "1a", 0, 0, 0], ["Zn", "1b", 0.5, 0.5, 0], ["Zn", "2g", 0, 0.5, 0.6383], ["Ge", "1c", 0.5, 0.5, 0.5], ["Ge", "1d", 0, 0, 0.5], ["Ge", "2g", 0, 0.5, 0.8665]], "relaxed_in": "r²SCAN", "before_relaxation": {"source": "a calculated one from the Alexandria database", "space_group": "P-4m2", "cell": {"a": 4.297, "c": 10.632}, "sites": [["Ca", "2g", 0, 0.5, 0.2423], ["Pd", "1a", 0, 0, 0], ["Zn", "1b", 0.5, 0.5, 0], ["Zn", "2g", 0, 0.5, 0.638], ["Ge", "1c", 0.5, 0.5, 0.5], ["Ge", "1d", 0, 0, 0.5], ["Ge", "2g", 0, 0.5, 0.8683]]}}, "notes_on_the_results": {"notes": ["The formation energy is relative to fcc Ca, fcc Pd (ferromagnetic in r²SCAN, unlike the real metal; the moments lower that metal by about 10 meV per Pd atom), hcp Zn and diamond Ge.", "No lower state came from starting with parallel spins."]}, "run_times": {"relaxation_and_ground_state": ["The learned potential PET-MAD, first guess at the structure, which DFT may not use (10 atoms): 12 s on 4 vCPUs (AMD EPYC).", "r²SCAN single point, 5 runs (10 atoms): from 13 s (196 k-points, light settings) to 25 s (486 k-points) on 4 vCPUs (AMD EPYC), summing to 90 s.", "r²SCAN relaxation (10 atoms, 196 k-points, 4 steps): 21 s on 4 vCPUs (AMD EPYC).", "r²SCAN single point with band energies (10 atoms, 256 k-points, bands at 126 k-points): 19 s on 16 vCPUs (AMD EPYC).", "Together these used 13 vCPU-minutes."]}}